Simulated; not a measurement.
{"formula": "SrCuIn", "space_group": "C2/m", "property": "orbital make-up of the electronic states", "method": {"name": "r²SCAN, with Löwdin's projections of the states", "program": "our DFT code", "known_error": "In our tests on 61 crystals, our DFT code and VASP agreed within 0.05 eV on a centre and 1 point on a share nine times in ten, but another choice of orbitals often changes a share by 10 to 60% of itself, and typically moves a centre by 0.1 eV, or by 0.3 for an early metal's d and 0.7 for a metal's p."}, "notes": ["Our DFT code projects the states on free atoms' orbitals, made orthogonal by Löwdin's method, and our own script averages over energy, so counts and shares are approximate.", "A shell's centre is the mean energy of the middle 80% of its filled states, over all its element's atoms, and its marks are the means around their 10% and 90% points. Its count includes its share of the bonds, so a formally empty shell has one too.", "Energies are from the Fermi level, and states are counted down to −12 eV, or −17 for In 5s and In 5p. A shell may have gaps between its marks, so its centre is a mean and needn't be a level. Weight in a distant band can pull a mark far out, and the centre too.", "Densities of states are of both spins, and are converged to about 5%, except beside narrow peaks and in dips. Those at the Fermi level are averaged over about 0.1 eV, so beside a steep edge they take in its tail.", "The rest of the states lies in shells that aren't named, such as most elements' outer s, or in no orbital, as between the atoms. Most metals' empty p shells aren't projected on, so their neighbours' counts and shares take in part of that weight.", "The empty d shell of Sr is projected on for the shares, and not for the counts.", "The d shell of Sr is wide enough to take in part of the neighbours' states, so its weight at the Fermi level can be too high.", "These states are calculated without spin–orbit coupling, which would split In 5p."], "caution": "The crystal's structure or ground state is in some doubt; see the notes after the results.", "values": {"filled_shells": {"Cu 3d": {"electrons_per_atom": 9.8, "centre_eV": -2.89, "lower_mark_eV": -3.3, "upper_mark_eV": -2.3}, "In 5s": {"electrons_per_atom": 1.5, "centre_eV": -5.24, "lower_mark_eV": -7.7, "upper_mark_eV": -1.6}, "In 5p": {"electrons_per_atom": 2.7, "centre_eV": -2.07, "lower_mark_eV": -5.4, "upper_mark_eV": -0.3}}, "states_at_the_fermi_level_per_eV_per_atom": 0.5, "mean_states_per_eV_per_atom_in_ranges_from_the_fermi_level": {"−1.5 to 0 eV": 0.5, "−0.3 to 0 eV": 0.49, "0 to 0.3 eV": 0.5, "0 to 1.5 eV": 0.51}, "shares_at_the_fermi_level_percent": {"In 5p": 47, "Sr 4d": 30, "Cu 3d": 6, "In 5s": 4, "the rest": 14}, "states_at_the_fermi_level_per_eV_per_atom_of_its_element": {"Sr 4d": 0.44, "Cu 3d": 0.09, "In 5s": 0.059, "In 5p": 0.69}}, "structure": {"cell": {"a": 11.384, "b": 4.408, "c": 7.538, "beta": 125.88}, "sites": [["Sr", "4i", 0.0723, 0, 0.3125], ["Cu", "4i", 0.3739, 0, 0.3203], ["In", "4i", 0.2928, 0, 0.8973]], "relaxed_in": "r²SCAN", "starting_structure": "a calculated one from the Alexandria database"}, "ground_state": {"method": "r²SCAN", "program": "our DFT code", "energy_above_hull_meV_per_atom": 74, "magnetic_order": "none"}, "notes_on_the_results": {"notes": ["Within 1.5 eV of the Fermi level the density of states, per eV and atom and averaged over about 0.1 eV, is highest (0.66) at +0.65 eV. Within 1.5 eV of the Fermi level it is lowest (0.36) at the lower end of that range.", "The remaining notes are on the crystal's structure and ground state.", "Another structure of this formula, one built by analogy with a form of SrAuIn, in space group Pnma, lies 7 meV per atom below the crystal."]}, "run_times": {"this_property": ["Our DFT code, r²SCAN single point with density of states, 2 runs (6 atoms, 9×9×9 k-mesh, 17×17×17 k-mesh for the density of states): 53 to 72 s each on 16 vCPUs (AMD EPYC).", "Of these, the runs added for the analysis of the shells (methods run: r²SCAN) used 14 vCPU-minutes.", "Of these, the runs added for the analysis of the Fermi level (methods run: r²SCAN) used 19 vCPU-minutes.", "A calculation may also rest on runs that weren't added for it."]}}